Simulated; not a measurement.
{"formula": "Ba5AgAu4", "space_group": "P4/mmm", "property": "relaxed structure and formation energy", "method": {"name": "r²SCAN", "program": "our DFT code", "known_error": "On alloys and other crystals with few anions or none in our tests, it missed measured formation enthalpies by 0.05 eV per atom and volumes by 1.5% on average. Its competing phases and elements may have used any of our builds. Put on one zero, their energies agreed within 0.13 meV per atom in nine of ten, but about one magnetic run in fifty ended in another state."}, "notes": ["A learned potential took the relaxation's first steps, and DFT finished it. No distortion of lower symmetry was looked for, except any that an order of spins or orbitals brings, so the crystal may be unstable against one.", "The values with spin–orbit coupling rest on a further run, with no atom moved. All the others leave it out. In our tests on six compounds, our DFT code and VASP differed by 0.01 eV per atom on average in the coupling's effect on the formation energy.", "The hull is built from a list of measured and predicted phases of these elements, in the same method. Most of those were relaxed by a learned potential and then loosely by DFT, which in a few left the potential's cell as it was.", "In our tests the cohesive energies of 22 transition metals missed by 0.4 eV per atom on average, and a compound carries its elements' errors in proportion.", "The states at the Fermi level are averaged over about 0.1 eV.", "A label such as Ba1 counts that element's sites, in the structure's order.", "The formation energy is relative to bcc Ba, fcc Ag and fcc Au.", "Our list of phases has no other structure of this formula, so none was compared."], "values": {"formation_energy_eV_per_atom": -0.656, "energy_above_hull_meV_per_atom": 30, "cohesive_energy_eV_per_atom": 3.33, "band_gap_eV": 0.0, "states_at_fermi_level_per_eV_per_atom": 0.87, "unenhanced_sommerfeld_coefficient_mJ_per_K2_per_mol_of_atoms": 2.05, "density_g_per_cm3": 8.21, "volume_Å3_per_atom": 32.01, "magnetic_order": "none", "formation_energy_with_spin_orbit_eV_per_atom": -0.644, "band_gap_with_spin_orbit_eV": 0.0, "states_at_fermi_level_with_spin_orbit_per_eV_per_atom": 0.77, "dimensions_of_bonding": 3, "is_polar": false, "nearest_neighbours_Å": {"Ba–Au": 3.43, "Ba–Ag": 3.52}, "neighbours": {"Ba1": "8 Au at 3.45 Å and 6 Ba (2 at 3.97 and 4 at 4.00 Å)", "Ba2": "8 Au at 3.46 Å and 6 Ba (1 at 3.94, 1 at 3.97 and 4 at 4.00 Å)", "Ba3": "4 Au at 3.43 Å, 4 Ag at 3.52 Å and 5 Ba (1 at 3.94 and 4 at 4.00 Å)", "Ag": "8 Ba at 3.52 Å", "Au1": "8 Ba (4 at 3.45 and 4 at 3.46 Å)", "Au2": "8 Ba (4 at 3.43 and 4 at 3.46 Å) [cube]"}, "shortest_distances_of_other_pairs_Å": {"Au–Au": 3.96, "Ag–Ag": 4.0}, "lowest_mixture_of_other_formulas": [{"formula": "Ba4AgAu3", "space_group": "Pm", "share_of_atoms": 0.8, "formation_energy_eV_per_atom": -0.66, "structure_is_from": "OQMD"}, {"formula": "BaAu", "space_group": "Pnma", "share_of_atoms": 0.2, "formation_energy_eV_per_atom": -0.789, "structure_is_from": "the Materials Project"}], "energy_above_that_mixture_meV_per_atom": 30}, "structure": {"cell": {"a": 3.998, "c": 20.025}, "sites": [["Ba", "1a", 0, 0, 0], ["Ba", "2g", 0, 0, 0.1985], ["Ba", "2g", 0, 0, 0.3952], ["Ag", "1d", 0.5, 0.5, 0.5], ["Au", "2h", 0.5, 0.5, 0.0989], ["Au", "2h", 0.5, 0.5, 0.2984]], "relaxed_in": "r²SCAN", "before_relaxation": {"source": "a calculated one from the Alexandria database", "space_group": "P4/mmm", "cell": {"a": 4.063, "c": 20.174}, "sites": [["Ba", "1a", 0, 0, 0], ["Ba", "2g", 0, 0, 0.1983], ["Ba", "2g", 0, 0, 0.3953], ["Ag", "1d", 0.5, 0.5, 0.5], ["Au", "2h", 0.5, 0.5, 0.0989], ["Au", "2h", 0.5, 0.5, 0.2986]]}}, "notes_on_the_results": {"notes": ["No lower state came from starting with parallel spins."]}, "run_times": {"relaxation_and_ground_state": ["The learned potential PET-MAD, first guess at the structure, which DFT may not use (10 atoms): 9 s on 4 vCPUs (AMD EPYC).", "Our DFT code, r²SCAN single point, 5 runs (10 atoms): from 13 s (98 k-points, light settings) to 26 s (324 k-points) on 4 vCPUs (AMD EPYC), summing to 1.7 min.", "Our DFT code, r²SCAN relaxation (10 atoms, 128 k-points, 4 steps): 9 s on 16 vCPUs (AMD EPYC).", "Our DFT code, r²SCAN single point with band energies (10 atoms, 144 k-points, bands at 96 k-points): 12 s on 16 vCPUs (AMD EPYC).", "Our DFT code, r²SCAN single point with density of states (10 atoms, 50 k-points, 400-point k-mesh for the density of states): 23 s on 4 vCPUs (AMD EPYC).", "Our DFT code, r²SCAN+SOC single point with density of states (10 atoms, 50 k-points, 400-point k-mesh for the density of states): 24 s on 16 vCPUs (AMD EPYC).", "Together these used 21 vCPU-minutes."]}}